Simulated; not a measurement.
{"formula": "Y5ZrN6", "space_group": "C2/m", "property": "relaxed structure and formation energy", "method": {"name": "r²SCAN", "program": "dft", "known_error": "On compounds other than oxides and halides in our tests, it missed measured formation enthalpies by 0.06 eV per atom and volumes by 1.6% on average. Its competing phases and elements may have used any of our builds. Put on one zero, their energies agreed within 0.13 meV per atom in nine of ten, but about one magnetic run in fifty ended in another state."}, "notes": ["A learned potential took the relaxation's first steps, and DFT finished it. No distortion of lower symmetry was looked for, except any that an order of spins or orbitals brings, so the crystal may be unstable against one.", "The hull is built from a list of measured and predicted phases of these elements, in the same method. Most of those were relaxed by a learned potential and then loosely by DFT, which in a few left the potential's cell as it was.", "In our tests the cohesive energies of 22 transition metals missed by 0.4 eV per atom on average, and a compound carries its elements' errors in proportion.", "The states at the Fermi level are averaged over about 0.1 eV.", "A label such as Y1 counts that element's sites, in the structure's order.", "The formation energy is relative to hcp Y (ferromagnetic in r²SCAN, unlike the real metal; the moments lower that metal by about 40 meV per Y atom), ω-Zr (lower in r²SCAN than its usual form) and N₂ molecules.", "Our list of phases has no other structure of this formula, so none was compared."], "structure": {"cell": {"a": 5.916, "b": 10.249, "c": 5.915, "beta": 109.47}, "sites": [["Y", "2a", 0, 0, 0], ["Y", "4g", 0, 0.3339, 0], ["Y", "4h", 0, 0.1667, 0.5], ["Zr", "2d", 0, 0.5, 0.5], ["N", "4i", 0.261, 0, 0.7422], ["N", "8j", 0.2404, 0.3402, 0.7417]], "relaxed_in": "r²SCAN", "before_relaxation": {"source": "a calculated one from the Alexandria database", "space_group": "C2/m", "cell": {"a": 5.949, "b": 10.298, "c": 5.948, "beta": 109.48}, "sites": [["Y", "2a", 0, 0, 0], ["Y", "4g", 0, 0.3339, 0], ["Y", "4h", 0, 0.1667, 0.5], ["Zr", "2d", 0, 0.5, 0.5], ["N", "4i", 0.2606, 0, 0.7426], ["N", "8j", 0.2409, 0.3399, 0.7421]]}}, "values": {"formation_energy_eV_per_atom": -1.976, "energy_above_hull_meV_per_atom": 0, "cohesive_energy_eV_per_atom": 6.56, "band_gap_eV": 0.0, "states_at_fermi_level_per_eV_per_atom": 0.13, "unenhanced_sommerfeld_coefficient_mJ_per_K2_per_mol_of_atoms": 0.3, "density_g_per_cm3": 6.09, "volume_Å3_per_atom": 14.09, "magnetic_order": "none", "dimensions_of_bonding": 3, "is_polar": false, "nearest_neighbours_Å": {"Zr–N": 2.32, "Y–N": 2.4}, "neighbours": {"Y1": "6 N (4 at 2.41 and 2 at 2.51 Å), 10 Y (4 at 3.41 and 6 at 3.42 Å) and 2 Zr at 3.42 Å [YN₆ octahedron, angles 86 to 94°]", "Y2": "6 N (2 at 2.40, 2 at 2.41 and 2 at 2.51 Å), 10 Y (1 at 3.40, 2 at 3.41 and 7 at 3.42 Å) and 2 Zr at 3.41 Å [YN₆ octahedron, angles 86 to 92°]", "Y3": "6 N (4 at 2.42 and 2 at 2.43 Å), 9 Y at 3.42 Å and 3 Zr at 3.42 Å [YN₆ octahedron, angles 86 to 92°]", "Zr": "6 N at 2.32 Å and 12 Y (4 at 3.41 and 8 at 3.42 Å) [ZrN₆ octahedron]", "N1": "1 Zr at 2.32 Å and 5 Y (2 at 2.40, 2 at 2.43 and 1 at 2.51 Å)", "N2": "1 Zr at 2.32 Å and 5 Y (2 at 2.41, 2 at 2.42 and 1 at 2.51 Å)"}, "lowest_mixture_of_other_formulas": [{"formula": "Y3ZrN4", "space_group": "Cmmm", "share_of_atoms": 0.667, "formation_energy_eV_per_atom": -1.97, "structure_is_from": "Alexandria"}, {"formula": "YN", "space_group": "Fm-3m", "share_of_atoms": 0.333, "formation_energy_eV_per_atom": -1.959, "structure_is_from": "the Materials Project"}], "energy_above_that_mixture_meV_per_atom": -10}, "notes_on_the_results": {"notes": ["Through their 6 N, Y1 and Y2 each share edges with 10 Y and 2 Zr, and corners with 4 Y (Y–N–Y 176°) and 2 Zr. Through its 6 N, Y3 shares edges with 9 Y and 3 Zr, and corners with 6 Y (Y–N–Y 176°). Through its 6 N, Zr shares edges with 12 Y, and corners with 6 Y.", "The relaxed crystal is itself among the listed phases, one from Alexandria.", "No lower state came from starting with parallel spins.", "Its Fermi level lies about 1.3 eV above a gap of about 0.4 eV, with 1 electron between them for every 12 atoms."]}, "run_times": {"relaxation_and_ground_state": ["The learned potential PET-MAD, first guess at the structure, which DFT may not use (12 atoms): 10 s on 4 vCPUs (Intel Xeon).", "r²SCAN single point, 2 runs (12 atoms): 11 s (4×4×4 k-mesh, spin-polarised) and 11 s (192 k-points, light settings) on 4 vCPUs (AMD EPYC).", "r²SCAN single point, 3 runs (12 atoms): from 5 s (192 k-points, spin-polarised, light settings) to 12 s (576 k-points) on 16 vCPUs (AMD EPYC), summing to 25 s.", "r²SCAN relaxation (12 atoms, 240 k-points, 5 steps): 12 s on 16 vCPUs (AMD EPYC).", "r²SCAN single point with band energies (12 atoms, 288 k-points, bands at 402 k-points): 15 s on 16 vCPUs (AMD EPYC).", "Together these used 16 vCPU-minutes."]}}